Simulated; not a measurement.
{"property": "hyperfine couplings of a paramagnetic defect, as ESR and ENDOR would see them", "host": "θ-Al₂O₃", "formula": "Al2O3", "defect": "a vacancy of O", "symbol": "v_O", "charge": 1, "spin_S": "1/2", "lies_on": "site 1 of O's 3 kinds (3 Al at a mean 1.83 Å in the crystal)", "method": "Every coupling is calculated by DFT, and not measured, in the plane-wave PAW program VASP 6.6.1 (a patched build), with the tensors as in Szász, Hornos, Marsman and Gali (Phys. Rev. B 88, 075202). Each is under its method's name: the screened hybrid HSE06; DD-PBE0, an unscreened hybrid with a share of 1/ε∞ = 0.332 of exact exchange (with ε∞ from r²SCAN in our DFT code); the meta-GGA r²SCAN; or the GGA PBEsol. With less exact exchange a trapped carrier tends to spread further. The cell has 190 sites, on r²SCAN's lattice from our DFT code, with the Γ point alone, a cutoff of 400 eV and the PAW files Al_GW and O. The starting structure and the spin came from an earlier search over sites, shapes and spins, in r²SCAN and HSE06 in our DFT code. HSE06 relaxed it at that spin, aiming at forces under 0.05 eV/Å. Each method was then made self-consistent at that one structure and spin, from HSE06's orbitals. The contact term includes VASP's perturbative term for the core's polarisation at O, which VASP finds with a GGA's potential in every method. It leaves out the frozen core's polarisation at Al. The calculation is scalar-relativistic, with no spin–orbit coupling, and so has no g shift and no orbital term. It has no vibrations either. Nuclear spins, moments and abundances are from EasySpin's table, after Stone (IAEA INDC(NDS)-0658 and 0650).", "lab_check": "For nuclei other than transition-metal guests' own, the method passed its check against 73 measured couplings of 45 centres: HSE06's median error in a coupling's size was 7%, with 65 within 30%. DD-PBE0's was 7%, r²SCAN's 10% and PBEsol's 19%. HSE06's median error in 16 measured quadrupole couplings' sizes was 8%, and 58 of 71 centres had the point group of their source's model. Signs weren't checked, and many of the measured values were read from abstracts or from others' tables. Another 8 measured centres have no finished calculation.", "known_error": "In tests in HSE06 on a few centres, the largest coupling of the atom with the most spin changed by up to 7% in a cell twice as large (5 centres, in SiC, AlN, Si₃N₄ and HfO₂), by up to 3% with a higher cutoff and finer grids (9 centres), and by under 1% when relaxed further (10). In the first two of those tests, weaker couplings changed by up to 11% and 6%. All of those were at the Γ point. For five more centres in smaller cells of InGaZnO₄, In₂O₃ and ZnO, three of them at a mean-value point, the higher cutoff and finer grids changed none by over 4%. In narrower gaps the spin reaches further, and the errors are larger: for Se⁺ in Si, in PBEsol, 512 sites on a mesh changed the nearest Si's coupling by about 20%, and a weaker one by over a factor of two. Each PAW file was tested on a few small radicals or free ions, against all-electron X2C in PySCF in the same functional, with the coupling's operator by our own code. Each isotope below has VASP's error in a for the worst test with s-like spin, and for the worst with pure p or d spin, whose a comes from polarisation alone, where there was such a test. Those errors are percentages of the all-electron HSE06 value, and a positive one lies on the side away from zero. With p or d spin, much of r²SCAN's and PBEsol's difference from HSE06 in a is this error in the core's treatment, so b and the atoms' spins compare the functionals more fairly. The field gradients weren't tested in that way. Quadrupole couplings of B, Zn, Ga, Ge and In may be somewhat off. Searching 61 defects again, with three times the random moves, found a lower state at 7 of their 183 stable charges (4%).", "definitions": "Couplings are for H = S·A·I, with the state's whole spin S, and include the sign of the isotope's magnetic moment. The isotropic part a is the contact term. The axial part b is half of the dipolar principal value of largest size, so an axial tensor has a + 2b along its axis and a − b across it. At g = 2, 28.0 MHz splits a line by 1 mT. Vzz is the electric field gradient's principal value of largest size, and η is |Vxx − Vyy|/|Vzz|. In the methods other than HSE06, b and Vzz are from the principal values whose axes lie nearest to HSE06's. An atom's spin is the net spin, in electrons, of all the space that is nearer to it than to any other atom, so a vacancy's is shared among its neighbours. The parts by angular momentum are those within its PAW sphere, which misses much of a diffuse orbital and can take in some of a neighbour's. Places are in Å from the defect's middle. They and the axes are in the Cartesian frame of the primitive cell below. A small v is a vacancy.", "notes": ["In the search this charge was never the lowest, at any Fermi level in the gap, so it would be seen only out of equilibrium, as after light or irradiation.", "The quadrupole coupling of Al may be somewhat too small, through its PAW file."], "structure_in_HSE06": {"in_words": "A 3-fold site of O is empty.", "atoms_as_element_x_y_z_spin": ["Al -0.39 0.00 -1.77 0.42", "Al -0.36 -1.59 1.27 0.12", "Al -0.36 1.59 1.27 0.12", "O -0.49 0.00 2.41 0.03"]}, "spin_on_all_atoms_by_element": {"HSE06": {"Al": 0.69, "O": 0.31}, "DD-PBE0": {"Al": 0.69, "O": 0.31}, "r²SCAN": {"Al": 0.68, "O": 0.32}, "PBEsol": {"Al": 0.67, "O": 0.33}}, "isotopes": {"²⁷Al": {"I": "5/2", "γ/2π_MHz/T": 11.103, "Q_barn": 0.1466, "natural_abundance_percent": 100.0, "tests_on_radicals": {"with s-like spin": {"all_electron_a_in_HSE06_MHz": 640, "VASP's_error_percent": {"HSE06": -1, "r²SCAN": -5, "PBEsol": 0}}, "with pure p spin": {"all_electron_a_in_HSE06_MHz": -118, "VASP's_error_percent": {"HSE06": 4, "r²SCAN": 11, "PBEsol": -4}}, "VASP's_error_in_b_in_HSE06_percent": 0}}, "¹⁷O": {"I": "5/2", "γ/2π_MHz/T": -5.774, "Q_barn": -0.0256, "natural_abundance_percent": 0.038, "tests_on_radicals": {"with s-like spin": {"all_electron_a_in_HSE06_MHz": -275, "VASP's_error_percent": {"HSE06": 3, "r²SCAN": 15, "PBEsol": 6}}, "with pure p spin": {"all_electron_a_in_HSE06_MHz": -58.8, "VASP's_error_percent": {"HSE06": 5, "r²SCAN": 69, "PBEsol": 19}}, "VASP's_error_in_b_in_HSE06_percent": 2}}}, "about_the_shells": "No symmetry was imposed on the runs. The approximate point group has those of the crystal's operations that keep the nearby atoms within 0.07 Å (0.2 Å in a flexible network, if its bonds match), and the main spins and their couplings within 15%, in HSE06 or on a mesh if one was run. Spins and tensors are averaged over it, since the supercell and its k-point often have less symmetry than the defect. Where they split like nuclei by more than that, the group found is too low. A shell is the nuclei of one element that lie about as far from the defect's middle and whose principal values match within about 5% of the largest, by symmetry or by chance. Its values are their mean, and its place, neighbours and axis are those of one of them. Only the defect's own atoms, those with the most spin and the most strongly coupled are given, and none that lies nearly as close to the defect's image in the next cell. The values are for one frozen structure, whose spin can be gathered on fewer atoms than ESR finds. A real centre that hops or tunnels between like distortions shows their average, and one on another of the host's sites may differ.", "approximate_point_group": "Cs", "shells": [{"nucleus": "²⁷Al", "count": 1, "role": "the one with the most spin in HSE06", "place_Å": "-0.39 0.00 -1.77", "neighbours": "3 O at 1.74 to 1.77 Å", "spin_on_each_atom": {"HSE06": 0.423, "DD-PBE0": 0.427, "r²SCAN": 0.421, "PBEsol": 0.397}, "spin_in_its_sphere_in_HSE06": {"s": 0.049, "p": 0.067, "d": 0.011}, "isotropic_a_MHz": {"HSE06": 448, "DD-PBE0": 448, "r²SCAN": 463, "PBEsol": 445}, "axial_b_MHz": {"HSE06": 28.0, "DD-PBE0": 28.2, "r²SCAN": 27.8, "PBEsol": 26.2}, "principal_values_in_HSE06_MHz": [504, 420, 420], "axis_of_b_in_HSE06": "0.37 0.00 0.93", "quadrupole_coupling_eQVzz/h_MHz": {"HSE06": 10.7, "DD-PBE0": 10.7, "r²SCAN": 9.75, "PBEsol": 10.9}, "η_in_HSE06": 0.43}, {"nucleus": "²⁷Al", "count": 2, "place_Å": "-0.36 -1.59 1.27", "from_the_nearest_atom_with_the_most_spin_Å": 3.43, "neighbours": "5 O at 1.84 to 1.97 Å", "spin_on_each_atom": {"HSE06": 0.121, "DD-PBE0": 0.121, "r²SCAN": 0.119, "PBEsol": 0.12}, "spin_in_its_sphere_in_HSE06": {"s": 0.005, "p": 0.011, "d": 0.006}, "isotropic_a_MHz": {"HSE06": 42.5, "DD-PBE0": 39.6, "r²SCAN": 45.4, "PBEsol": 54.3}, "axial_b_MHz": {"HSE06": 5.89, "DD-PBE0": 5.79, "r²SCAN": 5.79, "PBEsol": 6.08}, "principal_values_in_HSE06_MHz": [54.3, 36.7, 36.6], "axis_of_b_in_HSE06": "0.16 0.71 -0.69", "quadrupole_coupling_eQVzz/h_MHz": {"HSE06": 8.37, "DD-PBE0": 8.47, "r²SCAN": 7.87, "PBEsol": 8.06}, "η_in_HSE06": 0.39}, {"nucleus": "¹⁷O", "count": 2, "place_Å": "-1.33 -1.45 -1.96", "from_the_nearest_atom_with_the_most_spin_Å": 1.74, "neighbours": "3 Al at 1.74 to 1.89 Å", "spin_on_each_atom": {"HSE06": 0.038, "DD-PBE0": 0.038, "r²SCAN": 0.039, "PBEsol": 0.039}, "spin_in_its_sphere_in_HSE06": {"s": 0.003, "p": 0.027}, "isotropic_a_MHz": {"HSE06": -28.5, "DD-PBE0": -29.1, "r²SCAN": -29.8, "PBEsol": -26.9}, "core's_part_of_a_in_HSE06_MHz": 4.31, "axial_b_MHz": {"HSE06": -6.04, "DD-PBE0": -6.06, "r²SCAN": -6.36, "PBEsol": -5.86}, "principal_values_in_HSE06_MHz": [-40.6, -22.7, -22.2], "axis_of_b_in_HSE06": "0.49 0.48 0.72", "quadrupole_coupling_eQVzz/h_MHz": {"HSE06": 4.0, "DD-PBE0": 4.02, "r²SCAN": 3.85, "PBEsol": 3.76}, "η_in_HSE06": 0.36}, {"nucleus": "¹⁷O", "count": 1, "place_Å": "-0.49 0.00 2.41", "from_the_nearest_atom_with_the_most_spin_Å": 4.19, "neighbours": "4 Al at 1.84 to 1.99 Å", "spin_on_each_atom": {"HSE06": 0.025, "DD-PBE0": 0.025, "r²SCAN": 0.027, "PBEsol": 0.027}, "spin_in_its_sphere_in_HSE06": {"s": 0.003, "p": 0.014}, "isotropic_a_MHz": {"HSE06": -22.6, "DD-PBE0": -22.4, "r²SCAN": -24.3, "PBEsol": -23.7}, "core's_part_of_a_in_HSE06_MHz": 2.11, "axial_b_MHz": {"HSE06": -3.25, "DD-PBE0": -3.29, "r²SCAN": -3.64, "PBEsol": -3.16}, "principal_values_in_HSE06_MHz": [-29.1, -19.3, -19.3], "axis_of_b_in_HSE06": "-0.02 0.00 1.00", "quadrupole_coupling_eQVzz/h_MHz": {"HSE06": -1.8, "DD-PBE0": -1.8, "r²SCAN": -1.83, "PBEsol": -1.71}, "η_in_HSE06": 0.83}, {"nucleus": "¹⁷O", "count": 2, "place_Å": "-2.12 -1.45 0.79", "from_the_nearest_atom_with_the_most_spin_Å": 3.42, "neighbours": "3 Al at 1.76 to 1.84 Å", "spin_on_each_atom": {"HSE06": 0.025, "DD-PBE0": 0.025, "r²SCAN": 0.026, "PBEsol": 0.026}, "spin_in_its_sphere_in_HSE06": {"s": 0.002, "p": 0.012}, "isotropic_a_MHz": {"HSE06": -15.8, "DD-PBE0": -15.9, "r²SCAN": -16.9, "PBEsol": -15.6}, "core's_part_of_a_in_HSE06_MHz": 1.82, "axial_b_MHz": {"HSE06": -2.76, "DD-PBE0": -2.79, "r²SCAN": -3.15, "PBEsol": -2.7}, "principal_values_in_HSE06_MHz": [-21.3, -13.0, -13.0], "axis_of_b_in_HSE06": "0.73 0.48 -0.48", "quadrupole_coupling_eQVzz/h_MHz": {"HSE06": 4.26, "DD-PBE0": 4.28, "r²SCAN": 4.12, "PBEsol": 4.02}, "η_in_HSE06": 0.34}, {"nucleus": "¹⁷O", "count": 1, "place_Å": "0.90 0.00 -2.99", "from_the_nearest_atom_with_the_most_spin_Å": 1.77, "neighbours": "4 Al at 1.77 to 1.99 Å", "spin_on_each_atom": {"HSE06": 0.017, "DD-PBE0": 0.017, "r²SCAN": 0.017, "PBEsol": 0.018}, "spin_in_its_sphere_in_HSE06": {"s": 0.002, "p": 0.013}, "isotropic_a_MHz": {"HSE06": -14.8, "DD-PBE0": -14.9, "r²SCAN": -15.0, "PBEsol": -14.6}, "core's_part_of_a_in_HSE06_MHz": 2.01, "axial_b_MHz": {"HSE06": -3.02, "DD-PBE0": -3.01, "r²SCAN": -3.04, "PBEsol": -2.96}, "principal_values_in_HSE06_MHz": [-20.9, -11.9, -11.7], "axis_of_b_in_HSE06": "-0.33 0.00 0.94", "quadrupole_coupling_eQVzz/h_MHz": {"HSE06": -1.19, "DD-PBE0": -1.18, "r²SCAN": -1.11, "PBEsol": -1.11}, "η_in_HSE06": 0.17}, {"nucleus": "¹⁷O", "count": 2, "place_Å": "2.38 -1.44 -1.20", "from_the_nearest_atom_with_the_most_spin_Å": 3.18, "neighbours": "3 Al at 1.75 to 1.89 Å", "spin_on_each_atom": {"HSE06": 0.026, "DD-PBE0": 0.026, "r²SCAN": 0.026, "PBEsol": 0.027}, "spin_in_its_sphere_in_HSE06": {"s": 0.001, "p": 0.01}, "isotropic_a_MHz": {"HSE06": -10.6, "DD-PBE0": -10.7, "r²SCAN": -11.8, "PBEsol": -10.6}, "core's_part_of_a_in_HSE06_MHz": 1.56, "axial_b_MHz": {"HSE06": -2.28, "DD-PBE0": -2.28, "r²SCAN": -2.71, "PBEsol": -2.31}, "principal_values_in_HSE06_MHz": [-15.1, -8.35, -8.25], "axis_of_b_in_HSE06": "0.88 -0.39 -0.28", "quadrupole_coupling_eQVzz/h_MHz": {"HSE06": 2.72, "DD-PBE0": 2.73, "r²SCAN": 2.56, "PBEsol": 2.5}, "η_in_HSE06": 0.2}, {"nucleus": "¹⁷O", "count": 2, "place_Å": "-0.02 2.92 0.03", "from_the_nearest_atom_with_the_most_spin_Å": 3.45, "neighbours": "3 Al at 1.76 to 1.89 Å", "spin_on_each_atom": {"HSE06": 0.017, "DD-PBE0": 0.017, "r²SCAN": 0.018, "PBEsol": 0.018}, "spin_in_its_sphere_in_HSE06": {"s": 0.001, "p": 0.009}, "isotropic_a_MHz": {"HSE06": -10.0, "DD-PBE0": -10.1, "r²SCAN": -10.7, "PBEsol": -10.1}, "core's_part_of_a_in_HSE06_MHz": 1.39, "axial_b_MHz": {"HSE06": -2.11, "DD-PBE0": -2.12, "r²SCAN": -2.41, "PBEsol": -2.05}, "principal_values_in_HSE06_MHz": [-14.2, -7.93, -7.89], "axis_of_b_in_HSE06": "-0.11 0.99 0.09", "quadrupole_coupling_eQVzz/h_MHz": {"HSE06": 3.48, "DD-PBE0": 3.49, "r²SCAN": 3.34, "PBEsol": 3.25}, "η_in_HSE06": 0.11}], "agreement_between_methods": {"about": "Each is against HSE06. The overlap is 1 − Σ|s − s′|/Σ(|s| + |s′|) over all atoms, and is 1 where their spins are the same. The counts and the mean are over the shells above that have a principal value of 5 MHz or more in HSE06, and the mean is of the changes' sizes, in the principal value whose axis lies nearest to that of HSE06's largest.", "DD-PBE0": {"overlap_of_the_atoms'_spins": 1.0, "shells_with_the_same_sign_of_a": "8 of 8", "same_strongest_shell": true, "mean_change_in_the_largest_principal_value_percent": 1}, "r²SCAN": {"overlap_of_the_atoms'_spins": 0.99, "shells_with_the_same_sign_of_a": "8 of 8", "same_strongest_shell": true, "mean_change_in_the_largest_principal_value_percent": 7}, "PBEsol": {"overlap_of_the_atoms'_spins": 0.97, "shells_with_the_same_sign_of_a": "8 of 8", "same_strongest_shell": true, "mean_change_in_the_largest_principal_value_percent": 4}}, "host_crystal": {"space_group": "C2/m", "primitive_cell_Å": ["0.0000 2.9100 0.0000", "-1.3533 0.0000 5.4554", "5.9045 -1.4550 -0.0128"], "supercell_matrix": [[4, -1, 0], [1, -1, -2], [3, 2, 1]], "nearest_image_Å": 12.9}, "run_times": ["a rough start in PBEsol or PBEsol+U, an HSE06 relaxation, and the couplings in HSE06 and then in the three other methods, in VASP (189 atoms): 4,152 s on 16 vCPUs (AMD EPYC)."]}